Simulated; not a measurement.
{"formula": "Li3AgPu2Se6", "space_group": "C2/m", "property": "orbital make-up of the electronic states", "method": {"name": "r²SCAN, with Löwdin's projections of the states", "program": "our DFT code", "known_error": "In our tests on 61 crystals, our DFT code and VASP agreed within 0.05 eV on a centre and 1 point on a share nine times in ten, but another choice of orbitals often changes a share by 10 to 60% of itself, and typically moves a centre by 0.1 eV, or by 0.3 for an early metal's d and 0.7 for a metal's p."}, "notes": ["Our DFT code projects the states on free atoms' orbitals, made orthogonal by Löwdin's method, and our own script averages over energy, so counts and shares are approximate.", "A shell's centre is the mean energy of the middle 80% of its filled states, over all its element's atoms, and its marks are the means around their 10% and 90% points. Its count includes its share of the bonds, so a formally empty shell has one too.", "Energies are from the valence-band top, and states are counted down to −12 eV, or −17 for Pu 6d and Se 4p. A shell may have gaps between its marks, so its centre is a mean and needn't be a level. Weight in a distant band can pull a mark far out, and the centre too.", "In reality the 5f states of Pu are much changed by spin–orbit coupling and by correlation, which are left out, so their figures are only a rough guide.", "The shares of the highest filled and the lowest empty state are means over any states that are degenerate with them. Those within 0.3 eV can differ, since a flatter band nearby can outweigh that state.", "The rest of the states lies in shells that aren't named, such as most elements' outer s, or in no orbital, as between the atoms. Most metals' empty p shells aren't projected on, so their neighbours' counts and shares take in part of that weight.", "The d shell of Pu is wide enough to take in part of the neighbours' states, so its weight in the filled states can be too high.", "These states are calculated without spin–orbit coupling, which would split Se 4p.", "The remaining notes are on the crystal's structure and ground state.", "A partly filled 5f shell has several states in r²SCAN, and a calculation can end in one that is up to 0.1 eV per atom above the lowest, with another gap and another ranking of the magnetic orders.", "r²SCAN puts the filled 5f levels of plutonium too high and the empty ones too low, so the real gap may be much wider than r²SCAN's.", "r²SCAN can choose the wrong magnetic order, or give one to a crystal that really has none."], "caution": "The crystal's structure or ground state is in some doubt; see the notes after the results.", "structure": {"cell": {"a": 6.962, "b": 12.21, "c": 6.872, "beta": 110.17}, "sites": [["Li", "2a", 0, 0, 0], ["Li", "4g", 0, 0.3362, 0], ["Ag", "2d", 0, 0.5, 0.5], ["Pu", "4h", 0, 0.1659, 0.5], ["Se", "4i", 0.241, 0, 0.7592], ["Se", "8j", 0.2459, 0.1713, 0.249]], "relaxed_in": "r²SCAN", "starting_structure": "a calculated one from the Alexandria database"}, "values": {"filled_shells": {"Ag 4d": {"electrons_per_atom": 9.9, "centre_eV": -3.22, "lower_mark_eV": -3.9, "upper_mark_eV": -1.6}, "Pu 6d": {"electrons_per_atom": 2.4, "centre_eV": null, "lower_mark_eV": null, "upper_mark_eV": -1.4}, "Pu 5f": {"electrons_per_atom": 5.1, "centre_eV": -1.48, "lower_mark_eV": -2.3, "upper_mark_eV": -0.5}, "Se 4p": {"electrons_per_atom": 4.6, "centre_eV": -2.17, "lower_mark_eV": -3.7, "upper_mark_eV": -0.7}}, "shares_within_0.3_eV_of_the_valence_band_top_percent": {"Se 4p": 58, "Pu 5f": 26, "Ag 4d": 11, "Pu 6d": 3, "the rest": 3}, "shares_within_0.3_eV_of_the_conduction_band_bottom_percent": {"Pu 5f": 82, "Se 4p": 13, "Pu 6d": 2, "Ag 4d": 1, "the rest": 2}, "shares_of_the_highest_filled_state_percent": {"Se 4p": 66, "Pu 5f": 20, "Ag 4d": 11, "Pu 6d": 1, "the rest": 3}, "shares_of_the_lowest_empty_state_percent": {"Pu 5f": 96, "Se 4p": 3, "the rest": 1}}, "ground_state": {"method": "r²SCAN", "program": "our DFT code", "energy_above_hull_meV_per_atom": 26, "magnetic_order": "antiferromagnetic"}, "notes_on_the_results": {"notes": ["Part of Pu 6d lies far down, among the s bands, which pull its lower mark down to −12.3 eV, and can pull its centre too, which comes out at −4.33 eV, so neither is given as a value.", "The remaining notes are on the crystal's structure and ground state.", "The ground state's moments on plutonium are the spins alone, without the orbital moments that spin–orbit coupling brings. The real moments on plutonium, and their order, may be quite different, or they may vanish.", "The ground state's band edges weren't searched for again with spin–orbit coupling, so its gap with that may be too wide."]}, "run_times": {"this_property": ["Our DFT code, r²SCAN single point with density of states (24 atoms, 75 k-points, 500-point k-mesh for the density of states, spin-polarised): 4.8 min on 16 vCPUs (Intel Xeon)."]}}